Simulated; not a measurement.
{"formula": "MgCo2", "space_group": "P6_3/mmc", "property": "surface energy and work function", "of": {"face": "(0 0 0 1)", "terminations": ["Co, with Mg at 0.49 Å beneath it as cut", "Mg, with 3 Co at 1.48 Å beneath it as cut"]}, "method": {"name": "r²SCAN on a slab", "program": "dft", "known_error": "In our r²SCAN tests on four faces of Fe and Ni, work functions were 0.25 to 1.0 eV too low, and Fe's mean surface energy matched measurement; other magnets' are untested."}, "notes": ["The slab was started in the crystal's magnetic order, and no other was tried at the face.", "The surface stress is rough: in our test on one face of a metal, it went from 0.8 to 1.9 N/m with the mesh and the thickness.", "The moments are sizes, for each element's outermost atoms, however deep those lie. Each is within a sphere whose radius is about 0.4 of its atom's shortest bond, so a change in that bond at the face changes the value by that alone.", "The cut breaks 44.7 Mg–Co (2.81 to 2.83 Å), 14.9 Co–Co (2.42 Å) and 14.9 Mg–Mg (2.95 Å) bonds per nm², for the two new faces together.", "The slab's two sides differ, so its energy and stress are their means, and any pair of numbers is in the order of the terminations.", "The slab is bare and stoichiometric. A learned potential (PET-OMat) chose its cut and starting positions, from which r²SCAN relaxed it, with its middle held. A reconstruction may have been missed, and no other thickness was tried.", "The remaining notes are on the crystal's structure and ground state.", "r²SCAN puts the magnetic metals Cr, Fe and Co too low in energy beside many of their compounds, so one that has been made can seem unstable, most of all where that element is among its competing phases.", "r²SCAN can give a metal moments that are too large, or that the real one lacks, and can choose the wrong order."], "structure": {"cell": {"a": 4.82, "c": 7.868}, "sites": [["Mg", "4f", "1/3", "2/3", 0.0621], ["Co", "2a", 0, 0, 0], ["Co", "6h", 0.8305, 0.661, 0.25]], "relaxed_in": "r²SCAN", "starting_structure": "a calculated one from the Materials Project", "slab": {"atoms": 24, "thickness_A": 15.7, "surface_cell": {"a": 4.82, "b": 4.82, "gamma": 120.0}}}, "values": {"mean_surface_energy_J_per_m2": 1.84, "work_function_eV": [3.53, 3.19], "mean_tensile_surface_stress_averaged_over_directions_N_per_m": 1.7, "outer_atoms_move_out_from_slab_middle_A": [{"Co": -0.14}, {"Mg": -0.12}], "moment_within_spheres_of_topmost_atoms_μB": [{"Co": 2.03}, {"Co": 1.85}], "their_moment_within_spheres_in_the_crystal_μB": [{"Co": 1.87}, {"Co": 1.81}]}, "ground_state": {"method": "r²SCAN", "program": "dft", "energy_above_hull_meV_per_atom": 24, "magnetic_order": "ferromagnetic"}, "notes_on_the_results": {"notes": ["Another cut of this face gives 1.77 J/m².", "The remaining notes are on the crystal's structure and ground state.", "Another structure of this formula, in space group P6_3/mmc too but with its atoms arranged differently, lies 5 meV per atom below the crystal."]}, "run_times": {"this_property": ["The learned potential PET-OMat, first guess at the structure, which DFT may not use (12 atoms): 7 s on 4 vCPUs (AMD EPYC).", "The learned potential PET-OMat, screening and relaxations of candidate slabs, 3 runs (at most 96 atoms): from 52 s (1 face) to 2.6 min (12 faces) on 16 vCPUs, summing to 4.5 min.", "r²SCAN relaxation in a fixed cell, 5 runs (spin-polarised, cell with vacuum): from 45 s (24 atoms, 64 k-points, 5 steps) to 11 min (36 atoms, 32 k-points, 8 steps) on 16 vCPUs (AMD EPYC), summing to 25 min.", "r²SCAN single point, 10 runs (spin-polarised): from 21 s (12 atoms, 1,296 k-points) to 6.1 min (72 atoms, 36 k-points, cell with vacuum) on 16 vCPUs (AMD EPYC), summing to 26 min.", "Together these used 15 vCPU-hours.", "These runs were for 5 cuts of its faces together."]}}